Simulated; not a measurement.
{"material": "amorphous As₈Ge₈Sb₅Se₇₉", "family": "infrared chalcogenide glasses", "design": {"base": "Se", "second": "Ge", "second_percent": 8, "third": "As", "third_percent": 8, "fourth": "Sb", "fourth_percent": 5}, "nominal_atomic_percent": {"As": 8.0, "Ge": 8.0, "Sb": 5.0, "Se": 79.0}, "method": "One cell of this glass, which learned potentials quenched from the melt and DFT then relaxed. One cell's values scatter about the glass's. The melts were cooled under a load, which was chosen to bring six trial glasses near their measured densities. So fast a quench leaves more disorder than a real glass has, and the composition may really crystallise or unmix. VASP then calculated the cells in r²SCAN+rVV10 at one k-point, without spin. A cell counts as relaxed if no force is over 0.15 eV/Å. A learned potential proposes how the ions follow a strain or a field, and directions in which it slides are pinned. That can leave one cell's modulus a fifth too high. The moduli are Voigt's averages, an upper bound. Neighbours are counted within 0.4 Å of the sum of their covalent radii but not across four-membered rings, and their means are over the atoms. The mean bond length averages each kind of bond's median. The formation energy is from the elements' crystals and molecules, whose runs had their own cutoff and k-meshes, with no correction. The electrons' responses are plain r²SCAN's. The spectrum is of independent electrons on a finer mesh, with the empty bands raised by HSE06's shift. Tauc's line is fitted where α is 100,000 to 400,000 per cm. The index is at 1550 nm, from that spectrum alone. The index leaves out the defects' absorption, below the Tauc gap or under 0.25 eV in r²SCAN. A nearly gapless cell's index can be a fifth from the others'.", "check_against_measurements": {"summary": "Against measurements on chalcogenide films and glasses, this method's mean error, and its root-mean-square error in a change, were: density 3% low and 4% (32 cases, and 1 with no value); Young's modulus 14% low and 20% (32 cases); index 7% high and 11% (18 cases); dielectric constant κ 4% high and 24% (8 cases, and 2 with no value); Tauc gap 22% low and 29% (27 cases). Over amorphous materials of all sorts, they were 1% high and 2% for 50 bond lengths, and 1% high and 13% for 53 coordination numbers. Between like materials the Tauc gap did no better than predicting no change. There were too few cases to judge dielectric constant κ. No formation energy or thermal conductivity was compared.", "properties": {"density": {"bar": "met", "least_change_taken_as_resolved": "10%"}, "Young's modulus": {"bar": "missed, with an error in a change of 20%, against a bar of 13% and 44% for predicting no change", "least_change_taken_as_resolved": "22%"}, "refractive index": {"bar": "missed, with an error in a change of 11%, against a bar of 3.5% and 22% for predicting no change", "least_change_taken_as_resolved": "13%"}, "mean bond length": {"bar": "missed, with an error in a change of 2.7% among films, against a bar of 2% and 22% for predicting no change", "least_change_taken_as_resolved": "4%"}, "mean coordination number": {"bar": "missed, with an error in a change of 13% (15% among films), against a bar of 10% and 69% for predicting no change", "least_change_taken_as_resolved": "17%"}}, "failed": {"Tauc gap, between like materials": "an error in a change of 29%, against a bar of 9% and 24% for predicting no change"}}, "atoms_in_the_cell": {"As": 9, "Ge": 8, "Sb": 5, "Se": 81}, "density_g_per_cm3": 4.411, "youngs_modulus_gpa": 13.817, "mean_coordination": 2.291, "mean_bond_length_angstrom": 2.419, "formation_energy_ev_per_atom": -0.041, "bulk_modulus_gpa": 13.425, "shear_modulus_gpa": 5.2, "failures": [], "structure_from_the_learned_potential": {"cubic_cell_side_angstrom": 14.641, "positions_angstrom": {"As": [[2.509, 8.972, 8.413], [12.936, 4.352, 2.874], [6.34, 11.508, 1.366], [7.422, 7.744, 8.35], [9.849, 14.264, 0.374], [13.024, 4.435, 12.949], [10.406, 14.117, 9.741], [4.432, 2.33, 0.856], [14.133, 12.363, 13.653]], "Ge": [[7.364, 12.665, 8.995], [13.103, 13.943, 1.991], [12.724, 12.697, 8.167], [3.842, 13.992, 14.529], [1.377, 6.177, 2.432], [9.748, 8.785, 5.77], [4.739, 11.513, 6.937], [1.612, 4.153, 0.098]], "Sb": [[0.404, 3.494, 9.265], [6.421, 0.83, 11.132], [11.674, 10.309, 3.298], [10.069, 8.66, 0.03], [6.366, 8.174, 14.072]], "Se": [[7.277, 11.379, 13.758], [7.364, 0.367, 8.688], [8.945, 10.841, 3.293], [13.767, 9.851, 10.55], [11.874, 2.808, 7.686], [10.951, 3.027, 9.823], [8.09, 14.456, 4.531], [11.031, 14.155, 7.362], [11.808, 5.719, 1.216], [4.043, 9.255, 6.565], [10.545, 6.521, 11.281], [6.584, 4.543, 14.623], [3.735, 12.564, 5.072], [2.786, 13.934, 12.381], [1.164, 7.557, 6.966], [5.599, 11.814, 10.373], [11.143, 4.453, 4.623], [7.105, 11.554, 6.916], [9.75, 7.565, 7.762], [13.353, 1.077, 5.199], [7.666, 5.046, 5.608], [9.351, 11.923, 9.986], [2.135, 3.923, 2.445], [10.475, 1.981, 2.776], [8.211, 5.156, 1.423], [10.495, 8.714, 12.075], [9.167, 1.857, 4.752], [1.086, 3.866, 6.695], [2.287, 9.663, 2.608], [4.201, 7.489, 9.358], [8.49, 2.054, 12.173], [6.434, 6.926, 6.266], [8.884, 1.724, 1.102], [12.047, 10.438, 7.898], [9.273, 14.51, 12.648], [2.763, 0.603, 1.542], [1.218, 6.503, 0.069], [14.238, 2.953, 14.404], [0.592, 14.446, 12.872], [5.836, 9.191, 1.742], [3.88, 12.489, 8.932], [1.219, 10.762, 13.304], [12.608, 2.502, 11.485], [4.377, 9.171, 12.711], [12.633, 13.391, 10.427], [12.152, 0.263, 14.64], [8.265, 5.864, 11.47], [11.396, 13.084, 3.296], [4.878, 6.173, 0.16], [4.446, 0.156, 5.272], [3.363, 3.184, 13.49], [6.007, 0.335, 3.544], [11.218, 7.817, 4.238], [13.887, 9.55, 4.684], [14.025, 6.325, 3.697], [3.922, 1.945, 8.793], [4.137, 11.713, 0.416], [4.456, 3.548, 5.075], [1.467, 5.003, 10.954], [14.365, 1.027, 3.094], [7.418, 5.534, 9.323], [6.299, 3.351, 6.482], [3.036, 5.067, 6.228], [1.088, 10.995, 10.978], [12.14, 4.97, 6.661], [1.874, 1.346, 9.718], [0.161, 12.821, 7.029], [5.823, 0.66, 14.36], [14.017, 6.974, 8.437], [2.901, 7.615, 3.562], [9.577, 11.174, 14.181], [5.224, 3.014, 10.427], [0.1, 7.511, 10.56], [12.336, 9.611, 0.795], [0.376, 0.516, 6.751], [3.727, 7.167, 11.605], [0.119, 12.373, 1.322], [10.521, 11.033, 6.119], [1.114, 10.807, 4.325], [7.818, 9.083, 4.41], [10.999, 4.195, 14.275]]}}, "structure_relaxed_by_dft": {"cubic_cell_side_angstrom": 14.596, "positions_angstrom": {"As": [[2.852, 8.519, 8.817], [12.462, 4.514, 2.875], [6.017, 11.151, 1.378], [7.394, 7.445, 8.182], [9.83, 14.106, 0.328], [13.651, 4.578, 12.359], [10.354, 14.211, 9.743], [4.461, 2.086, 1.154], [14.211, 12.484, 13.429]], "Ge": [[7.275, 12.762, 9.092], [13.118, 13.892, 1.84], [12.644, 12.659, 8.151], [3.796, 13.811, 14.488], [1.359, 6.092, 2.535], [9.648, 8.955, 5.646], [4.662, 11.402, 7.127], [1.673, 4.079, 0.25]], "Sb": [[0.278, 2.916, 9.222], [6.351, 0.976, 11.209], [11.524, 10.369, 2.9], [10.097, 8.594, 14.229], [6.798, 8.094, 13.822]], "Se": [[7.113, 11.347, 13.792], [7.319, 0.511, 8.779], [8.799, 11.031, 3.194], [13.326, 10.006, 10.677], [11.739, 2.91, 7.605], [10.903, 3.479, 9.755], [8.414, 14.368, 4.912], [11.01, 14.186, 7.354], [11.396, 5.804, 1.01], [4.071, 9.098, 6.804], [10.698, 6.572, 11.024], [7.803, 4.815, 1.141], [3.674, 12.514, 5.267], [2.854, 14.155, 12.323], [1.048, 8.037, 7.281], [5.541, 11.987, 10.546], [10.851, 5.005, 4.677], [7.024, 11.554, 7.062], [9.692, 7.424, 7.427], [13.134, 0.945, 5.114], [7.466, 4.832, 5.424], [9.3, 12.036, 10.038], [1.895, 3.768, 2.611], [10.461, 1.93, 2.739], [8.592, 6.457, 2.416], [10.361, 8.807, 11.647], [9.309, 1.936, 4.825], [0.937, 3.922, 6.848], [2.49, 9.495, 2.651], [4.017, 6.454, 9.373], [8.434, 2.19, 12.244], [6.303, 6.761, 6.099], [8.683, 1.391, 1.314], [11.86, 10.416, 7.922], [9.166, 14.556, 12.594], [2.79, 0.385, 1.69], [1.577, 6.466, 0.176], [14.119, 3.199, 14.31], [0.664, 0.067, 12.854], [5.689, 8.766, 1.482], [3.779, 12.466, 9.069], [1.335, 10.942, 12.831], [12.409, 2.676, 11.404], [4.795, 8.719, 12.25], [12.582, 13.422, 10.403], [12.084, 0.331, 14.528], [8.46, 5.766, 11.251], [11.36, 13.02, 3.137], [6.148, 5.572, 14.125], [4.725, 0.003, 5.474], [3.474, 3.046, 13.732], [6.348, 0.009, 3.784], [11.104, 7.988, 4.024], [13.708, 9.76, 4.31], [13.818, 6.446, 3.497], [3.938, 2.171, 8.651], [3.989, 11.465, 0.072], [4.219, 3.445, 5.153], [1.161, 4.467, 11.134], [14.195, 1.074, 3.027], [7.739, 5.231, 9.095], [6.14, 3.183, 6.477], [2.924, 5.05, 6.274], [0.792, 11.151, 10.551], [12.538, 4.764, 6.351], [2.044, 1.005, 9.392], [0.121, 12.727, 6.994], [5.846, 0.46, 14.543], [13.927, 6.983, 8.555], [2.812, 7.477, 3.816], [9.434, 11.112, 14.152], [5.031, 3.117, 10.481], [14.159, 7.792, 10.713], [12.287, 9.831, 0.469], [0.271, 0.471, 6.632], [3.631, 6.769, 11.683], [0.21, 12.347, 1.173], [10.411, 11.147, 6.137], [1.172, 10.793, 4.162], [7.693, 9.273, 4.32], [10.205, 4.368, 14.354]]}}, "run_times": ["melt and quench on a learned NEP in LAMMPS, and an anneal on PET-MAD-S 1.6, 6 runs (97 to 103 atoms): 1,270 to 1,398 s each on 4 vCPUs (AMD EPYC).", "r²SCAN+rVV10 relaxation in VASP, 6 runs (97 to 103 atoms): 1,250 to 2,064 s each on 16 vCPUs (AMD EPYC, Intel Xeon).", "r²SCAN response to a field in VASP, 4 runs (97 to 103 atoms): 1,626 to 3,257 s each on 16 vCPUs (AMD EPYC, Intel Xeon).", "r²SCAN+rVV10 force constants in VASP, 4 runs (97 to 103 atoms): 561 to 922 s each on 16 vCPUs (AMD EPYC, Intel Xeon).", "r²SCAN+rVV10 elastic constants in VASP, 6 runs (97 to 103 atoms): 805 to 1,512 s each on 16 vCPUs (AMD EPYC).", "HSE06 levels in VASP, 4 runs (97 to 103 atoms): 175 to 288 s each on 16 vCPUs (AMD EPYC, Intel Xeon).", "r²SCAN optical spectrum in VASP, 4 runs (97 to 103 atoms): 428 to 1,453 s each on 16 vCPUs (AMD EPYC, Intel Xeon)."]}